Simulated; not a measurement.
{"formula": "C2H3ClOS", "space_group": "Pnma", "property": "orbital make-up of the electronic states", "method": {"name": "r²SCAN+rVV10, with Löwdin's projections of the states", "program": "our DFT code", "known_error": "In our tests on 61 crystals, our DFT code and VASP agreed within 0.05 eV on a centre and 1 point on a share nine times in ten, but another choice of orbitals often changes a share by 10 to 60% of itself, and typically moves a centre by 0.1 eV, or by 0.3 for an early metal's d and 0.7 for a metal's p."}, "notes": ["Our DFT code projects the states on free atoms' orbitals, made orthogonal by Löwdin's method, and our own script averages over energy, so counts and shares are approximate.", "A shell's centre is the mean energy of the middle 80% of its filled states, over all its element's atoms, and its marks are the means around their 10% and 90% points. Its count includes its share of the bonds, so a formally empty shell has one too.", "Energies are from the valence-band top, and states are counted down to −12 eV. A shell may have gaps between its marks, so its centre is a mean and needn't be a level. Weight in a distant band can pull a mark far out, and the centre too.", "The shares of the highest filled and the lowest empty state are means over any states that are degenerate with them. Those within 0.3 eV can differ, since a flatter band nearby can outweigh that state.", "The rest of the states lies in shells that aren't named, such as most elements' outer s, or in no orbital, as between the atoms.", "The remaining notes are on the crystal's structure and ground state.", "In a crystal of molecules, the gap in r²SCAN+rVV10 was typically 35 to 45% narrower than by G₀W₀ in our tests."], "caution": "Some of these results are doubtful; see the notes after them.", "structure": {"cell": {"a": 6.079, "b": 6.38, "c": 11.102}, "sites": [["C", "4c", 0.0724, 0.25, 0.0119], ["C", "4c", 0.4147, 0.25, 0.8583], ["H", "4c", 0.0933, 0.25, 0.6478], ["H", "8d", 0.1522, 0.6093, 0.3168], ["O", "4c", 0.4543, 0.25, 0.5739], ["S", "4c", 0.356, 0.25, 0.0174], ["Cl", "4c", 0.46, 0.25, 0.3382]], "relaxed_in": "r²SCAN+rVV10", "starting_structure": "a measured one from the Crystallography Open Database"}, "values": {"filled_shells": {"C 2p": {"electrons_per_atom": 2.6, "centre_eV": -4.84, "lower_mark_eV": -7.2, "upper_mark_eV": -2.9}, "H 1s": {"electrons_per_atom": 0.7, "centre_eV": -5.55, "lower_mark_eV": -11.4, "upper_mark_eV": -2.5}, "O 2p": {"electrons_per_atom": 4.5, "centre_eV": -3.86, "lower_mark_eV": -6.7, "upper_mark_eV": -0.9}, "S 3p": {"electrons_per_atom": 3.9, "centre_eV": -2.49, "lower_mark_eV": -7.5, "upper_mark_eV": -0.2}, "Cl 3p": {"electrons_per_atom": 5.1, "centre_eV": -2.49, "lower_mark_eV": -6.6, "upper_mark_eV": -1.2}}, "shares_within_0.3_eV_of_the_valence_band_top_percent": {"S 3p": 72, "O 2p": 13, "Cl 3p": 6, "C 2p": 5, "H 1s": 4, "the rest": 1}, "shares_within_0.3_eV_of_the_conduction_band_bottom_percent": {"C 2p": 48, "O 2p": 25, "S 3p": 11, "Cl 3p": 5, "H 1s": 2, "the rest": 10}, "shares_of_the_highest_filled_state_percent": {"S 3p": 75, "O 2p": 15, "H 1s": 4, "C 2p": 4, "Cl 3p": 2, "the rest": 1}, "shares_of_the_lowest_empty_state_percent": {"C 2p": 46, "O 2p": 25, "S 3p": 11, "H 1s": 3, "Cl 3p": 3, "the rest": 12}}, "ground_state": {"method": "r²SCAN+rVV10", "program": "our DFT code", "energy_above_hull_meV_per_atom": 214, "magnetic_order": "none"}, "notes_on_the_results": {"notes": ["What a shell has below the lowest energy that is counted, as in the 2s bands of N, O and F, is left out, so its count can be short. That limit may run through a band here, so the marks and centres of H 1s may depend on it.", "The remaining notes are on the crystal's structure and ground state.", "Its volume ends 7% smaller than in the measured structure from which it began. The calculation leaves out thermal and zero-point expansion."]}, "run_times": {"this_property": ["Our DFT code, r²SCAN+rVV10 single point with density of states (32 atoms, 48 k-points, 405-point k-mesh for the density of states): 36 s on 16 vCPUs (Intel Xeon)."]}}